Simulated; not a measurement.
{"series": "Selective deposition: Si(NCO)₄ [tetrakis(isocyanato)silane] on each surface", "what_changes": "the surface", "about": "These values are gathered from the members' own records, and the series may have further members that aren't given here. A pair of members is compared in the methods that have both. The methods disagree on it if two put it in opposite orders, each by more than any stated margin, and it's otherwise too close to tell if one is within that margin. Signs are counted likewise. A percentage is null where the mean size is within the margin. Agreement between methods doesn't show that they're right.", "quantities": [{"quantity": "the whole molecule's adsorption energy, in eV", "methods_and_checks": ["Plane-wave PAW DFT on slabs in the DFT code. Learned potentials proposed the structures, r²SCAN+rVV10 converged them, and any other method is a single point on those. Energies have no zero-point terms. The fastest of the searched reactions is taken for each member, by transition-state theory at 250 °C and 10 Pa, so its sort can change along the series. No rate can exceed the gas's collisions with a site. A star marks what is bound to the surface, and an amorphous face is one small patch, whose sites may not be typical. A product can fall back until its by-product leaves, or until a further step uses it up, which is assumed to take a second. An H atom that splits off an arriving molecule on a metal is assumed not to return. This method's transition states missed our check against measurements: r²SCAN+rVV10 put 18 of 19, mostly of small molecules on silicon and metals, lower against the gas than experiments do, and was off by 0.38 eV on average (76% of their mean size, or 3.7 decades in a rate at 250 °C), and rev-vdW-DF2 by 0.30 eV (59%). A second check judged r²SCAN+rVV10's mean errors by pass marks that we fixed beforehand. Its measurements are mostly of small molecules, and its desorptions mostly of weakly bound ones, near 200 K. The 55 free-energy barriers to desorption from metals were 22% off, mostly too high, which passes, but is no better than guessing one value for all (rev-vdW-DF2 was 30% off, mostly too low, and misses). Without Au and Ag r²SCAN+rVV10's error is 32%, which would miss. The 31 on bare oxides and graphite were 18% off, which passes (rev-vdW-DF2 was 29% off, and misses). The 20 prefactors of desorption were 1.5 decades off, mostly too high, which only just passes, but is no better than guessing one value for all. The 16 free-energy barriers to a first reaction on metals were 26% off, mostly too low, which misses (rev-vdW-DF2 was 26% off, mostly too low, and misses). The 14 free-energy barriers to a layer's decomposition on metals were 51% off, mostly too high, which misses, and is no better than guessing one value for all (rev-vdW-DF2 was 50% off, and misses). The worst was four times too high, in a perfect layer that left its fragments no free site, and 3 more layers gave no value. The 10 chances that a precursor reacts at a collision were 4.2 decades off, too high in 8, which misses, and is no better than guessing one value for all (rev-vdW-DF2 was 4.0 decades off, too high in 8, and misses). About half of those references are our estimates from the dose that saturates a face, whereas the calculation is for its best site. The 12 chances that H₂ or CH₄ reacts at a collision with a metal were 1.6 decades off, too high in 12, which passes (rev-vdW-DF2 was 1.0 decades off, too high in 10, and passes). The 43 full layers' densities were 27% off, which misses. On metals the outcome was right for 42 of 43 molecules that react on heating, and 18 of 27 that leave whole, which misses. Another 5 of its slowest cases hadn't ended. No rate was checked for a precursor of Mo, Ru or Hf, on a native oxide, or for any precursor on a layer. These are calculated steps on ideal slabs, and no forecast of whether or where a film grows, even where the methods agree. A rule that we built on such steps called 22 of 50 published cases of selective deposition rightly (44%), where always saying “no selectivity” gets 25."], "members": [{"member": "amorphous SiO₂ with 4.1 OH per nm²", "r²SCAN+rVV10": -1.14, "rev-vdW-DF2": -0.95, "optB88-vdW": -1.31, "HSE06-D3(BJ)": -1.2, "ωB97M-V": -1.2}, {"member": "amorphous Si₃N₄ with 4.3 NH₂ and 4.3 NH per nm²", "r²SCAN+rVV10": -0.98, "rev-vdW-DF2": -0.81, "optB88-vdW": -1.07, "HSE06-D3(BJ)": -1.08, "ωB97M-V": -1.07}, {"member": "bare Cu(111)", "r²SCAN+rVV10": -0.8, "rev-vdW-DF2": -0.54, "optB88-vdW": -0.74}, {"member": "bare Mo(110)", "r²SCAN+rVV10": -5.17, "rev-vdW-DF2": -4.67, "optB88-vdW": -4.41}, {"member": "bare Ru(0001)", "r²SCAN+rVV10": -2.86, "rev-vdW-DF2": -2.38, "optB88-vdW": -2.28}, {"member": "methylated amorphous SiO₂ (a model of SiOCH), with 2.8 Si–CH₃ and 1.4 OH per nm²", "r²SCAN+rVV10": -0.93, "rev-vdW-DF2": -0.71, "optB88-vdW": -1.06, "HSE06-D3(BJ)": -0.95, "ωB97M-V": -0.98}], "agreement": {"margin": 0.03, "all methods": {"on_each_member's_sign": {"agree": 6, "disagree": 0}, "on_each_pair's_order": {"agree": 14, "disagree": 0, "too_close_to_tell": 1}}, "rev-vdW-DF2 against r²SCAN+rVV10": {"on_each_member's_sign": {"agree": 6, "disagree": 0}, "on_each_pair's_order": {"agree": 15, "disagree": 0}, "mean_difference": 0.303, "mean_absolute_difference_as_percent_of_the_mean_size": 15.3, "mean_absolute_difference_in_changes_between_members_as_percent_of_their_mean_size": 9.2}, "optB88-vdW against r²SCAN+rVV10": {"on_each_member's_sign": {"agree": 6, "disagree": 0}, "on_each_pair's_order": {"agree": 14, "disagree": 0, "too_close_to_tell": 1}, "mean_difference": 0.168, "mean_absolute_difference_as_percent_of_the_mean_size": 15.1, "mean_absolute_difference_in_changes_between_members_as_percent_of_their_mean_size": 24.9}, "HSE06-D3(BJ) against r²SCAN+rVV10": {"on_each_member's_sign": {"agree": 3, "disagree": 0}, "on_each_pair's_order": {"agree": 3, "disagree": 0}, "mean_difference": -0.06, "mean_absolute_difference_as_percent_of_the_mean_size": 5.9, "mean_absolute_difference_in_changes_between_members_as_percent_of_their_mean_size": 38.1}, "ωB97M-V against r²SCAN+rVV10": {"on_each_member's_sign": {"agree": 3, "disagree": 0}, "on_each_pair's_order": {"agree": 3, "disagree": 0}, "mean_difference": -0.0667, "mean_absolute_difference_as_percent_of_the_mean_size": 6.6, "mean_absolute_difference_in_changes_between_members_as_percent_of_their_mean_size": 19.0}}}, {"quantity": "the energy of the fastest reaction's top, from the reactants, in eV", "methods_and_checks": ["Plane-wave PAW DFT on slabs in the DFT code. Learned potentials proposed the structures, r²SCAN+rVV10 converged them, and any other method is a single point on those. Energies have no zero-point terms. The fastest of the searched reactions is taken for each member, by transition-state theory at 250 °C and 10 Pa, so its sort can change along the series. No rate can exceed the gas's collisions with a site. A star marks what is bound to the surface, and an amorphous face is one small patch, whose sites may not be typical. A product can fall back until its by-product leaves, or until a further step uses it up, which is assumed to take a second. An H atom that splits off an arriving molecule on a metal is assumed not to return. This method's transition states missed our check against measurements: r²SCAN+rVV10 put 18 of 19, mostly of small molecules on silicon and metals, lower against the gas than experiments do, and was off by 0.38 eV on average (76% of their mean size, or 3.7 decades in a rate at 250 °C), and rev-vdW-DF2 by 0.30 eV (59%). A second check judged r²SCAN+rVV10's mean errors by pass marks that we fixed beforehand. Its measurements are mostly of small molecules, and its desorptions mostly of weakly bound ones, near 200 K. The 55 free-energy barriers to desorption from metals were 22% off, mostly too high, which passes, but is no better than guessing one value for all (rev-vdW-DF2 was 30% off, mostly too low, and misses). Without Au and Ag r²SCAN+rVV10's error is 32%, which would miss. The 31 on bare oxides and graphite were 18% off, which passes (rev-vdW-DF2 was 29% off, and misses). The 20 prefactors of desorption were 1.5 decades off, mostly too high, which only just passes, but is no better than guessing one value for all. The 16 free-energy barriers to a first reaction on metals were 26% off, mostly too low, which misses (rev-vdW-DF2 was 26% off, mostly too low, and misses). The 14 free-energy barriers to a layer's decomposition on metals were 51% off, mostly too high, which misses, and is no better than guessing one value for all (rev-vdW-DF2 was 50% off, and misses). The worst was four times too high, in a perfect layer that left its fragments no free site, and 3 more layers gave no value. The 10 chances that a precursor reacts at a collision were 4.2 decades off, too high in 8, which misses, and is no better than guessing one value for all (rev-vdW-DF2 was 4.0 decades off, too high in 8, and misses). About half of those references are our estimates from the dose that saturates a face, whereas the calculation is for its best site. The 12 chances that H₂ or CH₄ reacts at a collision with a metal were 1.6 decades off, too high in 12, which passes (rev-vdW-DF2 was 1.0 decades off, too high in 10, and passes). The 43 full layers' densities were 27% off, which misses. On metals the outcome was right for 42 of 43 molecules that react on heating, and 18 of 27 that leave whole, which misses. Another 5 of its slowest cases hadn't ended. No rate was checked for a precursor of Mo, Ru or Hf, on a native oxide, or for any precursor on a layer. These are calculated steps on ideal slabs, and no forecast of whether or where a film grows, even where the methods agree. A rule that we built on such steps called 22 of 50 published cases of selective deposition rightly (44%), where always saying “no selectivity” gets 25."], "members": [{"member": "amorphous SiO₂ with 4.1 OH per nm²", "note": "O–H* + Si(NCO)₄ → O–Si(NCO)₃* + HNCO.", "r²SCAN+rVV10": 0.23, "rev-vdW-DF2": 0.32, "optB88-vdW": 0.18, "HSE06-D3(BJ)": 0.24, "ωB97M-V": 0.37}, {"member": "amorphous Si₃N₄ with 4.3 NH₂ and 4.3 NH per nm²", "note": "N–H* + Si(NCO)₄ → N–Si(NCO)₃* + HNCO.", "r²SCAN+rVV10": -0.56, "rev-vdW-DF2": -0.4, "optB88-vdW": -0.66, "HSE06-D3(BJ)": -0.66, "ωB97M-V": -0.64}, {"member": "bare Cu(111)", "note": "Si(NCO)₄ → Si(NCO)₃* + NCO*. Its saddle is DFT's version of a proposed path's top, and wasn't joined to the reactants and the product, so a higher one may lie on the way.", "r²SCAN+rVV10": 0.28, "rev-vdW-DF2": 0.59, "optB88-vdW": 0.46}, {"member": "bare Mo(110)", "note": "Si(NCO)₄ → Si(NCO)₃* + NCO*.", "r²SCAN+rVV10": -4.2, "rev-vdW-DF2": -3.75, "optB88-vdW": -3.44}, {"member": "bare Ru(0001)", "note": "Si(NCO)₄ → Si(NCO)₃* + NCO*. Another proposed path, which might be lower, came to nothing in DFT.", "r²SCAN+rVV10": -1.88, "rev-vdW-DF2": -1.44, "optB88-vdW": -1.23}, {"member": "methylated amorphous SiO₂ (a model of SiOCH), with 2.8 Si–CH₃ and 1.4 OH per nm²", "note": "O–H* + Si(NCO)₄ → O–Si(NCO)₃* + HNCO.", "r²SCAN+rVV10": 0.54, "rev-vdW-DF2": 0.6, "optB88-vdW": 0.38, "HSE06-D3(BJ)": 0.47, "ωB97M-V": 0.6}], "agreement": {"margin": 0.03, "all methods": {"on_each_member's_sign": {"agree": 6, "disagree": 0}, "on_each_pair's_order": {"agree": 14, "disagree": 1}}, "rev-vdW-DF2 against r²SCAN+rVV10": {"on_each_member's_sign": {"agree": 6, "disagree": 0}, "on_each_pair's_order": {"agree": 14, "disagree": 0, "too_close_to_tell": 1}, "mean_difference": 0.252, "mean_absolute_difference_as_percent_of_the_mean_size": 19.6, "mean_absolute_difference_in_changes_between_members_as_percent_of_their_mean_size": 10.2}, "optB88-vdW against r²SCAN+rVV10": {"on_each_member's_sign": {"agree": 6, "disagree": 0}, "on_each_pair's_order": {"agree": 14, "disagree": 1}, "mean_difference": 0.213, "mean_absolute_difference_as_percent_of_the_mean_size": 24.7, "mean_absolute_difference_in_changes_between_members_as_percent_of_their_mean_size": 22.9}, "HSE06-D3(BJ) against r²SCAN+rVV10": {"on_each_member's_sign": {"agree": 3, "disagree": 0}, "on_each_pair's_order": {"agree": 3, "disagree": 0}, "mean_difference": -0.0533, "mean_absolute_difference_as_percent_of_the_mean_size": 13.5, "mean_absolute_difference_in_changes_between_members_as_percent_of_their_mean_size": 10.0}, "ωB97M-V against r²SCAN+rVV10": {"on_each_member's_sign": {"agree": 3, "disagree": 0}, "on_each_pair's_order": {"agree": 3, "disagree": 0}, "mean_difference": 0.04, "mean_absolute_difference_as_percent_of_the_mean_size": 21.1, "mean_absolute_difference_in_changes_between_members_as_percent_of_their_mean_size": 20.0}}}, {"quantity": "the fastest reaction's barrier from the bound molecule, in eV", "methods_and_checks": ["Plane-wave PAW DFT on slabs in the DFT code. Learned potentials proposed the structures, r²SCAN+rVV10 converged them, and any other method is a single point on those. Energies have no zero-point terms. The fastest of the searched reactions is taken for each member, by transition-state theory at 250 °C and 10 Pa, so its sort can change along the series. No rate can exceed the gas's collisions with a site. A star marks what is bound to the surface, and an amorphous face is one small patch, whose sites may not be typical. A product can fall back until its by-product leaves, or until a further step uses it up, which is assumed to take a second. An H atom that splits off an arriving molecule on a metal is assumed not to return. This method's transition states missed our check against measurements: r²SCAN+rVV10 put 18 of 19, mostly of small molecules on silicon and metals, lower against the gas than experiments do, and was off by 0.38 eV on average (76% of their mean size, or 3.7 decades in a rate at 250 °C), and rev-vdW-DF2 by 0.30 eV (59%). A second check judged r²SCAN+rVV10's mean errors by pass marks that we fixed beforehand. Its measurements are mostly of small molecules, and its desorptions mostly of weakly bound ones, near 200 K. The 55 free-energy barriers to desorption from metals were 22% off, mostly too high, which passes, but is no better than guessing one value for all (rev-vdW-DF2 was 30% off, mostly too low, and misses). Without Au and Ag r²SCAN+rVV10's error is 32%, which would miss. The 31 on bare oxides and graphite were 18% off, which passes (rev-vdW-DF2 was 29% off, and misses). The 20 prefactors of desorption were 1.5 decades off, mostly too high, which only just passes, but is no better than guessing one value for all. The 16 free-energy barriers to a first reaction on metals were 26% off, mostly too low, which misses (rev-vdW-DF2 was 26% off, mostly too low, and misses). The 14 free-energy barriers to a layer's decomposition on metals were 51% off, mostly too high, which misses, and is no better than guessing one value for all (rev-vdW-DF2 was 50% off, and misses). The worst was four times too high, in a perfect layer that left its fragments no free site, and 3 more layers gave no value. The 10 chances that a precursor reacts at a collision were 4.2 decades off, too high in 8, which misses, and is no better than guessing one value for all (rev-vdW-DF2 was 4.0 decades off, too high in 8, and misses). About half of those references are our estimates from the dose that saturates a face, whereas the calculation is for its best site. The 12 chances that H₂ or CH₄ reacts at a collision with a metal were 1.6 decades off, too high in 12, which passes (rev-vdW-DF2 was 1.0 decades off, too high in 10, and passes). The 43 full layers' densities were 27% off, which misses. On metals the outcome was right for 42 of 43 molecules that react on heating, and 18 of 27 that leave whole, which misses. Another 5 of its slowest cases hadn't ended. No rate was checked for a precursor of Mo, Ru or Hf, on a native oxide, or for any precursor on a layer. These are calculated steps on ideal slabs, and no forecast of whether or where a film grows, even where the methods agree. A rule that we built on such steps called 22 of 50 published cases of selective deposition rightly (44%), where always saying “no selectivity” gets 25."], "members": [{"member": "amorphous SiO₂ with 4.1 OH per nm²", "note": "O–H* + Si(NCO)₄ → O–Si(NCO)₃* + HNCO.", "r²SCAN+rVV10": 1.37, "rev-vdW-DF2": 1.27, "optB88-vdW": 1.5, "HSE06-D3(BJ)": 1.44, "ωB97M-V": 1.57}, {"member": "amorphous Si₃N₄ with 4.3 NH₂ and 4.3 NH per nm²", "note": "N–H* + Si(NCO)₄ → N–Si(NCO)₃* + HNCO.", "r²SCAN+rVV10": 0.42, "rev-vdW-DF2": 0.42, "optB88-vdW": 0.41, "HSE06-D3(BJ)": 0.42, "ωB97M-V": 0.43}, {"member": "bare Cu(111)", "note": "Si(NCO)₄ → Si(NCO)₃* + NCO*. Its saddle is DFT's version of a proposed path's top, and wasn't joined to the reactants and the product, so a higher one may lie on the way.", "r²SCAN+rVV10": 1.08, "rev-vdW-DF2": 1.13, "optB88-vdW": 1.21}, {"member": "bare Mo(110)", "note": "Si(NCO)₄ → Si(NCO)₃* + NCO*.", "r²SCAN+rVV10": 0.97, "rev-vdW-DF2": 0.92, "optB88-vdW": 0.98}, {"member": "bare Ru(0001)", "note": "Si(NCO)₄ → Si(NCO)₃* + NCO*. Another proposed path, which might be lower, came to nothing in DFT.", "r²SCAN+rVV10": 0.98, "rev-vdW-DF2": 0.94, "optB88-vdW": 1.05}, {"member": "methylated amorphous SiO₂ (a model of SiOCH), with 2.8 Si–CH₃ and 1.4 OH per nm²", "note": "O–H* + Si(NCO)₄ → O–Si(NCO)₃* + HNCO.", "r²SCAN+rVV10": 1.47, "rev-vdW-DF2": 1.3, "optB88-vdW": 1.44, "HSE06-D3(BJ)": 1.42, "ωB97M-V": 1.58}], "agreement": {"margin": 0.03, "all methods": {"on_each_member's_sign": {"agree": 6, "disagree": 0}, "on_each_pair's_order": {"agree": 13, "disagree": 1, "too_close_to_tell": 1}}, "rev-vdW-DF2 against r²SCAN+rVV10": {"on_each_member's_sign": {"agree": 6, "disagree": 0}, "on_each_pair's_order": {"agree": 13, "disagree": 0, "too_close_to_tell": 2}, "mean_difference": -0.0517, "mean_absolute_difference_as_percent_of_the_mean_size": 6.5, "mean_absolute_difference_in_changes_between_members_as_percent_of_their_mean_size": 21.5}, "optB88-vdW against r²SCAN+rVV10": {"on_each_member's_sign": {"agree": 6, "disagree": 0}, "on_each_pair's_order": {"agree": 13, "disagree": 1, "too_close_to_tell": 1}, "mean_difference": 0.05, "mean_absolute_difference_as_percent_of_the_mean_size": 6.0, "mean_absolute_difference_in_changes_between_members_as_percent_of_their_mean_size": 19.5}, "HSE06-D3(BJ) against r²SCAN+rVV10": {"on_each_member's_sign": {"agree": 3, "disagree": 0}, "on_each_pair's_order": {"agree": 2, "disagree": 0, "too_close_to_tell": 1}, "mean_difference": 0.00667, "mean_absolute_difference_as_percent_of_the_mean_size": 3.7, "mean_absolute_difference_in_changes_between_members_as_percent_of_their_mean_size": 11.4}, "ωB97M-V against r²SCAN+rVV10": {"on_each_member's_sign": {"agree": 3, "disagree": 0}, "on_each_pair's_order": {"agree": 2, "disagree": 0, "too_close_to_tell": 1}, "mean_difference": 0.107, "mean_absolute_difference_as_percent_of_the_mean_size": 9.8, "mean_absolute_difference_in_changes_between_members_as_percent_of_their_mean_size": 18.1}}}, {"quantity": "the fastest reaction's effective free-energy barrier G at 250 °C and 10 Pa, in eV, such that its rate for a site is (kT/h) exp(−G/kT)", "methods_and_checks": ["Plane-wave PAW DFT on slabs in the DFT code. Learned potentials proposed the structures, r²SCAN+rVV10 converged them, and any other method is a single point on those. Energies have no zero-point terms. The fastest of the searched reactions is taken for each member, by transition-state theory at 250 °C and 10 Pa, so its sort can change along the series. No rate can exceed the gas's collisions with a site. A star marks what is bound to the surface, and an amorphous face is one small patch, whose sites may not be typical. A product can fall back until its by-product leaves, or until a further step uses it up, which is assumed to take a second. An H atom that splits off an arriving molecule on a metal is assumed not to return. This method's transition states missed our check against measurements: r²SCAN+rVV10 put 18 of 19, mostly of small molecules on silicon and metals, lower against the gas than experiments do, and was off by 0.38 eV on average (76% of their mean size, or 3.7 decades in a rate at 250 °C), and rev-vdW-DF2 by 0.30 eV (59%). A second check judged r²SCAN+rVV10's mean errors by pass marks that we fixed beforehand. Its measurements are mostly of small molecules, and its desorptions mostly of weakly bound ones, near 200 K. The 55 free-energy barriers to desorption from metals were 22% off, mostly too high, which passes, but is no better than guessing one value for all (rev-vdW-DF2 was 30% off, mostly too low, and misses). Without Au and Ag r²SCAN+rVV10's error is 32%, which would miss. The 31 on bare oxides and graphite were 18% off, which passes (rev-vdW-DF2 was 29% off, and misses). The 20 prefactors of desorption were 1.5 decades off, mostly too high, which only just passes, but is no better than guessing one value for all. The 16 free-energy barriers to a first reaction on metals were 26% off, mostly too low, which misses (rev-vdW-DF2 was 26% off, mostly too low, and misses). The 14 free-energy barriers to a layer's decomposition on metals were 51% off, mostly too high, which misses, and is no better than guessing one value for all (rev-vdW-DF2 was 50% off, and misses). The worst was four times too high, in a perfect layer that left its fragments no free site, and 3 more layers gave no value. The 10 chances that a precursor reacts at a collision were 4.2 decades off, too high in 8, which misses, and is no better than guessing one value for all (rev-vdW-DF2 was 4.0 decades off, too high in 8, and misses). About half of those references are our estimates from the dose that saturates a face, whereas the calculation is for its best site. The 12 chances that H₂ or CH₄ reacts at a collision with a metal were 1.6 decades off, too high in 12, which passes (rev-vdW-DF2 was 1.0 decades off, too high in 10, and passes). The 43 full layers' densities were 27% off, which misses. On metals the outcome was right for 42 of 43 molecules that react on heating, and 18 of 27 that leave whole, which misses. Another 5 of its slowest cases hadn't ended. No rate was checked for a precursor of Mo, Ru or Hf, on a native oxide, or for any precursor on a layer. These are calculated steps on ideal slabs, and no forecast of whether or where a film grows, even where the methods agree. A rule that we built on such steps called 22 of 50 published cases of selective deposition rightly (44%), where always saying “no selectivity” gets 25."], "members": [{"member": "amorphous SiO₂ with 4.1 OH per nm²", "note": "O–H* + Si(NCO)₄ → O–Si(NCO)₃* + HNCO. In r²SCAN+rVV10 that rate is 10^-5.3 s⁻¹.", "r²SCAN+rVV10": 1.9, "rev-vdW-DF2": 2.0, "optB88-vdW": 1.86, "HSE06-D3(BJ)": 1.92, "ωB97M-V": 2.05}, {"member": "amorphous Si₃N₄ with 4.3 NH₂ and 4.3 NH per nm²", "note": "N–H* + Si(NCO)₄ → N–Si(NCO)₃* + HNCO. In r²SCAN+rVV10 that rate is 10^0.4 s⁻¹.", "r²SCAN+rVV10": 1.31, "rev-vdW-DF2": 1.47, "optB88-vdW": 1.21, "HSE06-D3(BJ)": 1.21, "ωB97M-V": 1.23}, {"member": "bare Cu(111)", "note": "Si(NCO)₄ → Si(NCO)₃* + NCO*. Its saddle is DFT's version of a proposed path's top, and wasn't joined to the reactants and the product, so a higher one may lie on the way. In r²SCAN+rVV10 that rate is 10^-5.2 s⁻¹.", "r²SCAN+rVV10": 1.9, "rev-vdW-DF2": 2.43, "optB88-vdW": 2.31}, {"member": "bare Mo(110)", "note": "Si(NCO)₄ → Si(NCO)₃* + NCO*. No value is given, since a reaction is crossed far faster than any lasts, so that the rate would rest on what happens next. Even unreacted, the molecule stays bound for over a second."}, {"member": "bare Ru(0001)", "note": "Si(NCO)₄ → Si(NCO)₃* + NCO*. Another proposed path, which might be lower, came to nothing in DFT. No value is given, since a reaction is crossed far faster than any lasts, so that the rate would rest on what happens next. Even unreacted, the molecule stays bound for over a second."}, {"member": "methylated amorphous SiO₂ (a model of SiOCH), with 2.8 Si–CH₃ and 1.4 OH per nm²", "note": "O–H* + Si(NCO)₄ → O–Si(NCO)₃* + HNCO. In r²SCAN+rVV10 that rate is 10^-7.8 s⁻¹.", "r²SCAN+rVV10": 2.16, "rev-vdW-DF2": 2.22, "optB88-vdW": 2.0, "HSE06-D3(BJ)": 2.09, "ωB97M-V": 2.22}], "agreement": {"margin": 0.05, "all methods": {"on_each_member's_sign": {"agree": 4, "disagree": 0}, "on_each_pair's_order": {"agree": 4, "disagree": 1, "too_close_to_tell": 1}}, "rev-vdW-DF2 against r²SCAN+rVV10": {"on_each_member's_sign": {"agree": 4, "disagree": 0}, "on_each_pair's_order": {"agree": 4, "disagree": 1, "too_close_to_tell": 1}, "mean_difference": 0.213, "mean_absolute_difference_as_percent_of_the_mean_size": 11.7, "mean_absolute_difference_in_changes_between_members_as_percent_of_their_mean_size": 57.6}, "optB88-vdW against r²SCAN+rVV10": {"on_each_member's_sign": {"agree": 4, "disagree": 0}, "on_each_pair's_order": {"agree": 4, "disagree": 1, "too_close_to_tell": 1}, "mean_difference": 0.0275, "mean_absolute_difference_as_percent_of_the_mean_size": 9.8, "mean_absolute_difference_in_changes_between_members_as_percent_of_their_mean_size": 69.4}, "HSE06-D3(BJ) against r²SCAN+rVV10": {"on_each_member's_sign": {"agree": 3, "disagree": 0}, "on_each_pair's_order": {"agree": 3, "disagree": 0}, "mean_difference": -0.05, "mean_absolute_difference_as_percent_of_the_mean_size": 3.5, "mean_absolute_difference_in_changes_between_members_as_percent_of_their_mean_size": 14.1}, "ωB97M-V against r²SCAN+rVV10": {"on_each_member's_sign": {"agree": 3, "disagree": 0}, "on_each_pair's_order": {"agree": 3, "disagree": 0}, "mean_difference": 0.0433, "mean_absolute_difference_as_percent_of_the_mean_size": 5.4, "mean_absolute_difference_in_changes_between_members_as_percent_of_their_mean_size": 27.1}}}]}